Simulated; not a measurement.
{"material": "YCuAs2", "space_group": "P4/nmm (129)", "method": "Plane-wave PAW DFT in our DFT code, on a perfect, fully ordered crystal, which may really be disordered, or stable only at another pressure or temperature. The main method, r²SCAN, relaxed it at 0 K within its space group, and searched its primitive cell for a lower electronic or magnetic state. Its Fermi surface is in r²SCAN, PBEsol, LAK (the meta-GGA of Lebeda, Aschebrock and Kümmel), HSE06 and r²SCAN with spin–orbit coupling, all from that structure and any moments, with no further search. Spin–orbit coupling is left out unless it's named. The interpolated bands were cut into sheets at a row of energies, for a thermal mean at 295 K, and Chambers's formula was summed over the electrons' semiclassical orbits on them, without magnetic breakdown. Except in any section on phonons, the scattering isn't calculated. Every state is assumed to have either the same mean free path λ or the same relaxation time, whose size then cancels from the weak-field Hall coefficient. In r²SCAN with spin–orbit coupling the sheets are the program's coarser ones, since the run with the usual ones failed. The Hall tensors for assumed scattering in r²SCAN, PBEsol, LAK, HSE06 and r²SCAN with spin–orbit coupling, at 295 and 0 K, and any bands' parts of them, come instead from further runs, in which our own code summed the weak-field limit of Chambers's formula over the sheets' triangles, with no orbits. Those sheets were cut at the usual accuracy.", "definitions": "The Hall tensor R is that of E = (R B) × J, and is negative for electrons. Its mean is a third of its trace. The Hall density is 1/|eR|, from that mean, and counts the carriers only for a single round pocket. ρλ is the resistivity times an equal path, and its mean is that of the mean conductivity. The Hall mobility is the size of the mean R over the mean resistivity, so in an anisotropic metal it mixes directions. It's left out where the anisotropy is extreme, or puts it above the mobility for every choice of axes. The ballistic conductance is per area of the named plane. x lies along a, y in the plane of a and b, and z at right angles to both.", "tests": "Our tests, as shares of a Hall tensor's largest component (or of 0.5e-10 m³/C, if that is more), for assumed scattering: in the main method, finer meshes and sheets moved about 4,000 metals' tensors at 0 K by a median 0.3%, about one in 100 by over 10%, and the worst by 56%. Our own sum over the triangles stands in for the orbits where the usual sheets failed, where ρλ differs over tenfold between directions, or where the tensors at 0 and 295 K lie very far apart. In PBEsol, VASP with BoltzTraP2 repeated 131 cells of up to 8 atoms within a median 2.5% for equal paths and 5% for equal times, though a tenth were over about 20% off, and the worst 73%. The finer settings moved the mean transverse magnetoresistance at 100 T nm by a median 0.3% of itself and up to 20%, where it's over 0.001%. HSE06's k-mesh is twice as coarse as the others', and neither it nor the phonons' meshes were tested.", "lab_check": "Our Hall coefficients missed their lab check, which was fixed beforehand for equal paths. In 15 nonmagnetic compounds at room temperature, two of them silicides and none an aluminide, the main method's differed from the measured ones by a median 59%, with one sign wrong, and 5 of 14 elements' signs were wrong too. For equal times the compounds' differed by 57%, with no sign wrong. With the phonons' own scattering they differed by 39%, with no sign wrong, in the 14 that gave a value. Most of the measurements are of films or were read off figures, and three doubtful ones were left out. Other studies of three of our worst misses, which we looked for only afterwards, differ from those used by up to tenfold and lie nearer to ours, so these figures may overstate our errors up to twofold.", "series": ["Crystals in P4/nmm with 2 Cu, 2 Y and 2+2 X in the primitive cell: Hall coefficients"], "doubts": ["Some of these results are doubtful; see the notes after them."], "with_the_phonons'_scattering": "Its phonons weren't calculated, so its stability is unchecked too.", "Hall_coefficient_at_295_K_for_assumed_scattering_1e-10_m3_C": {"r²SCAN": {"equal_mean_free_paths": {"field along a": 0.247, "field along c": 2.3, "mean": 0.933}, "equal_relaxation_times": {"field along a": -8.87, "field along c": 0.544, "mean": -5.73}}, "PBEsol": {"equal_mean_free_paths": {"field along a": 1.29, "field along c": 2.31, "mean": 1.63}, "equal_relaxation_times": {"field along a": -8.84, "field along c": 0.356, "mean": -5.77}}, "LAK": {"equal_mean_free_paths": {"field along a": 0.389, "field along c": 2.33, "mean": 1.04}, "equal_relaxation_times": {"field along a": -8.33, "field along c": 0.637, "mean": -5.34}}, "HSE06": {"equal_mean_free_paths": {"field along a": -0.571, "field along c": 2.35, "mean": 0.404}, "equal_relaxation_times": {"field along a": -9.19, "field along c": 0.584, "mean": -5.93}}, "r²SCAN with spin–orbit coupling": {"equal_mean_free_paths": {"field along a": 0.155, "field along c": 2.34, "mean": 0.882}, "equal_relaxation_times": {"field along a": -9.52, "field along c": 0.557, "mean": -6.16}}}, "its_mean_for_equal_paths": {"sign": "All 5 methods with a value have it positive, though they share that assumption.", "range_across_methods_1e-10_m3_C": 1.23, "as_percent_of_their_mean_size": 130.0, "equal_times_give_the_opposite_sign_in": ["r²SCAN", "PBEsol", "LAK", "HSE06", "r²SCAN with spin–orbit coupling"]}, "by_band_in_r²SCAN_for_equal_paths": {"about": "The bands near the Fermi level, upwards in energy, but for those with next to no part. Two that a screw axis sticks together on a face of the zone count as one.", "bands": [{"percent_of_the_conductivity": 26.2, "part_of_the_mean_Hall_coefficient_1e-10_m3_C": 2.69}, {"percent_of_the_conductivity": 73.8, "part_of_the_mean_Hall_coefficient_1e-10_m3_C": -1.76}]}, "magnetoresistance": {"about": "The rise of the resistivity in a field, in % and to no finer than 0.001, for equal paths. It depends only on the field times the path. A mean is over fields and currents along x, y and z. These values have no lab check.", "transverse_mean": {"r²SCAN": {"100 T nm": 1.2, "1000 T nm": 49.0}, "PBEsol": {"100 T nm": 1.6, "1000 T nm": 54.0}, "LAK": {"100 T nm": 1.1, "1000 T nm": 46.0}, "HSE06": {"100 T nm": 1.2, "1000 T nm": 51.0}, "r²SCAN with spin–orbit coupling": {"100 T nm": 1.3, "1000 T nm": 47.0}}, "longitudinal_mean": {"r²SCAN": {"100 T nm": 0.39, "1000 T nm": 5.2}, "PBEsol": {"100 T nm": 0.74, "1000 T nm": 8.2}, "LAK": {"100 T nm": 0.33, "1000 T nm": 4.3}, "HSE06": {"100 T nm": 0.45, "1000 T nm": 6.0}, "r²SCAN with spin–orbit coupling": {"100 T nm": 0.31, "1000 T nm": 4.7}}, "in_r²SCAN_at_100_T_nm": {"field along x": {"current along x": 0.034, "current along y": 0.056, "current along z": 2.7}, "field along y": {"current along x": 0.056, "current along y": 0.034, "current along z": 2.7}, "field along z": {"current along x": 0.8, "current along y": 0.8, "current along z": 1.1}}}, "Fermi_surface": {"r²SCAN": {"rho_lambda_1e-16_ohm_m2": {"along a": 14.0, "along c": 314.0, "mean": 20.5}, "mean_speed_1e5_m_s": 11.8, "ballistic_conductance_1e15_S_m2": {"(001)": 0.0762, "(100)": 0.495, "(110)": 0.424, "(101)": 0.461, "(111)": 0.409}}, "PBEsol": {"rho_lambda_1e-16_ohm_m2": {"along a": 13.7, "along c": 204.0, "mean": 19.9}, "mean_speed_1e5_m_s": 11.0, "ballistic_conductance_1e15_S_m2": {"(001)": 0.0913, "(100)": 0.504, "(110)": 0.434, "(101)": 0.471, "(111)": 0.419}}, "LAK": {"rho_lambda_1e-16_ohm_m2": {"along a": 14.1, "along c": 333.0, "mean": 20.7}, "mean_speed_1e5_m_s": 11.9, "ballistic_conductance_1e15_S_m2": {"(001)": 0.075, "(100)": 0.49, "(110)": 0.42, "(101)": 0.457, "(111)": 0.405}}, "HSE06": {"rho_lambda_1e-16_ohm_m2": {"along a": 14.0, "along c": 407.0, "mean": 20.7}, "mean_speed_1e5_m_s": 13.5, "ballistic_conductance_1e15_S_m2": {"(001)": 0.067, "(100)": 0.49, "(110)": 0.421, "(101)": 0.457, "(111)": 0.406}}, "r²SCAN with spin–orbit coupling": {"rho_lambda_1e-16_ohm_m2": {"along a": 14.0, "along c": 322.0, "mean": 20.6}, "mean_speed_1e5_m_s": 11.7, "ballistic_conductance_1e15_S_m2": {"(001)": 0.0752, "(100)": 0.493, "(110)": 0.422, "(101)": 0.46, "(111)": 0.407}}}, "at_0_K": {"Hall_coefficient_1e-10_m3_C": {"r²SCAN": {"equal_mean_free_paths": {"field along a": 0.301, "field along c": 2.3, "mean": 0.969}, "equal_relaxation_times": {"field along a": -8.55, "field along c": 0.547, "mean": -5.52}}}, "largest_change_of_a_component_with_finer_meshes_and_sheets_in_r²SCAN": {"equal_mean_free_paths": {"1e-10_m3_C": 0.005, "percent_of_the_largest_component": 0.2}, "equal_relaxation_times": {"1e-10_m3_C": 0.009, "percent_of_the_largest_component": 0.1}}}, "copper_calculated_likewise": {"Hall_coefficient_at_295_K_1e-10_m3_C": {"with_the_phonons'_scattering": {"r²SCAN": -0.399, "PBEsol": -0.389, "RPBE": -0.477}, "equal_mean_free_paths": {"r²SCAN": -0.357, "PBEsol": -0.358, "LAK": -0.35, "HSE06": -0.375}, "equal_relaxation_times": {"r²SCAN": -0.452, "PBEsol": -0.453, "LAK": -0.444, "HSE06": -0.472}}, "transverse_magnetoresistance_at_100_T_nm_percent": {"r²SCAN": 0.027, "PBEsol": 0.027, "LAK": 0.027, "HSE06": 0.028}}, "structure_in_r²SCAN": {"conventional_cell": {"lengths_A": [3.8837, 3.8837, 9.9203], "angles_deg": [90.0, 90.0, 90.0]}, "primitive_vectors_A": [[3.8837, 0.0, 0.0], [0.0, 3.8837, 0.0], [0.0, 0.0, 9.9203]], "fractional_sites": [["Y", 0.5, 0.0, 0.2644], ["Y", 0.0, 0.5, 0.7356], ["Cu", 0.0, 0.0, 0.0], ["Cu", 0.5, 0.5, 0.0], ["As", 0.0, 0.0, 0.5], ["As", 0.5, 0.5, 0.5], ["As", 0.5, 0.0, 0.8432], ["As", 0.0, 0.5, 0.1568]]}, "notes_on_the_results": {"doubts": ["The mean Hall coefficient's sign depends on the scattering: r²SCAN's for equal paths is the opposite of that for equal times, and so may be wrong.", "In r²SCAN its bands' parts of the mean Hall coefficient for equal paths nearly cancel, so unequal scattering could change even its sign.", "In r²SCAN its ρλ differs 22-fold between directions, so a polycrystal's Hall coefficient can lie far from this mean.", "In r²SCAN, LAK, HSE06 and r²SCAN with spin–orbit coupling it conducts so poorly in some direction that the Hall components with the current or the Hall voltage along it, and so their mean, may be numerically unsure."]}, "run_times": ["r²SCAN relaxation of the crystal, with a search for lower electronic states, in our DFT code (8 atoms): 94 s on 32 vCPUs (Intel Xeon).", "r²SCAN Fermi sheets at 295 K, with their orbits in a magnetic field, in our DFT code (8 atoms): 126 s on 16 vCPUs (Intel Xeon).", "r²SCAN Fermi sheets at 0 K, with their orbits in a magnetic field, in our DFT code, 2 runs (8 atoms): 13 to 43 s each on 16 vCPUs (AMD EPYC, Intel Xeon).", "PBEsol Fermi sheets at 295 K, with their orbits in a magnetic field, in our DFT code (8 atoms): 113 s on 16 vCPUs (AMD EPYC).", "LAK Fermi sheets at 295 K, with their orbits in a magnetic field, in our DFT code (8 atoms): 106 s on 16 vCPUs (AMD EPYC).", "HSE06 Fermi sheets at 295 K, with their orbits in a magnetic field, in our DFT code (8 atoms): 225 s on 16 vCPUs (Intel Xeon).", "r²SCAN with spin–orbit coupling Fermi sheets at 295 K, with their orbits in a magnetic field, in our DFT code, in which at least one calculation stopped for want of memory: 273 s on 16 vCPUs (Intel Xeon).", "r²SCAN with spin–orbit coupling Fermi sheets at 295 K, with their orbits in a magnetic field, in our DFT code (8 atoms): 47 s on 16 vCPUs (Intel Xeon).", "r²SCAN Fermi sheets at 295 K, for the sum over their triangles, in our DFT code (8 atoms): 76 s on 16 vCPUs (Intel Xeon).", "PBEsol Fermi sheets at 295 K, for the sum over their triangles, in our DFT code (8 atoms): 56 s on 16 vCPUs (AMD EPYC).", "LAK Fermi sheets at 295 K, for the sum over their triangles, in our DFT code (8 atoms): 107 s on 16 vCPUs (Intel Xeon).", "HSE06 Fermi sheets at 295 K, for the sum over their triangles, in our DFT code (8 atoms): 133 s on 16 vCPUs (AMD EPYC).", "r²SCAN with spin–orbit coupling Fermi sheets at 295 K, for the sum over their triangles, in our DFT code (8 atoms): 339 s on 16 vCPUs (AMD EPYC 9755).", "r²SCAN Fermi sheets at 0 K, for the sum over their triangles, in our DFT code (8 atoms): 56 s on 16 vCPUs (Intel Xeon)."]}